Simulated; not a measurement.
{"material": "amorphous SiO₂/largely crystalline HfO₂ with an oxide layer of 50% Mg and 50% Sr, at 10.9×10¹⁴ cations/cm²", "family": "thinner and thicker dipole layers between amorphous silica and largely crystalline hafnia", "design": {"dopant": "Mg", "codopant": "Sr", "share": 50, "cations": 12}, "added_cations_1e14_per_cm2": {"Mg": 5.44, "Sr": 5.44}, "method": "Learned potentials made this structure. NEP89 quenched the two films, and PET-MAD relaxed them, and then, with every mass set to 25 u, melted the middle of the stack at 5000 K, held it at 3200 K for 4.5 ps, cooled it to 1400 K in 9 ps and then to 100 K, and relaxed it. r²SCAN at 500 eV (PAW, Γ point, dipole correction) then relaxed it for up to 12 steps, towards 0.12 eV/Å. Atoms tagged 0 stayed where the potentials put them, and those tagged 2 moved as one body. The undoped stacks' and crystalline oxides' values were calculated beforehand in the DFT code, with the same PAW files. A threshold shift is the vacuum step of a blank, which is the same stack with a layer of HfO₂, less this stack's. The blank's layer has as many cations as this one. What HSE06 adds to the blank is taken from a blank with eight. No cell was tested for whether bonds still join the silica to the hafnia.", "check_against_measurements": "At this dose the method failed its check. With La, Al and Y, mean shifts from the blank were 0.37 V off, where predicting no shift gives 0.29, though the three came out in the measured order. From the stack with no layer, which wasn't the check's zero, they were 0.20 V off. The measured values were interpolated or scaled from other doses, and the other elements and quantities are unchecked at this one. Measured with Mg alone, in other stacks: −0.2 V (Ritzenthaler et al., ICICDT 2015) and −0.5 V (Sato et al., VLSI Symposium 2008), both at unknown doses. Measured with Sr alone, in other stacks: the most negative of five caps of unknown dose (Kirsch et al., Applied Physics Letters, 2008), whose shifts were 0.25 to 0.6 V in size (Sivasubramani et al., VLSI Symposium 2007).", "limits": "There is no silicon channel, gate metal or fixed charge, and the layer was put at the interface by hand. The potentials have no explicit long-range electrostatics. PET-MAD's energies favour large dipoles more than r²SCAN's do, so it probably exaggerates differences between layers. The slab's free faces can set its gap. The melt's height is fixed by an assumed volume for each oxide, which the added thickness mostly repeats.", "note": "This is one small glass. Its step scatters from glass to glass by 0.6 to 1.2 V, depending on the layer, so only the mean of many is a prediction. A state's shares are as the DFT code divides it among the atoms, and another division would give other shares.", "zero_of_the_shifts": "The blank only adds HfO₂ to HfO₂, which should shift nothing, yet its vacuum step lies 0.41 ± 0.05 V from that of the stack with no layer, for an unknown cause. So the zero of these shifts is unsure by about that much, and those from the blank were mostly more negative than the measured ones.", "threshold_shift_of_all_cells_V": {"mean": -1.234, "standard_error": 0.091, "cells": 128, "mean_from_the_stack_with_no_layer": -0.824}, "r2SCAN": {"vacuum_step_hafnia_less_silica_eV": 1.343, "slab_gap_eV": 2.806, "highest_filled_state_shares": {"Si": 0.0, "O": 0.95, "Hf": 0.04, "Sr": 0.0, "Mg": 0.0}, "lowest_empty_state_shares": {"Si": 0.26, "O": 0.67, "Hf": 0.0, "Sr": 0.06, "Mg": 0.01}, "threshold_shift_V": -2.772, "largest_force_left_eV_per_angstrom": 0.087, "dopants": {"Mg": {"effective_coordination_number": 4.34, "oxygen_bond_angstrom": 2.012, "share_of_its_oxygens_on_Si": 0.55, "share_of_its_oxygens_on_Hf": 0.45}, "Sr": {"effective_coordination_number": 4.93, "oxygen_bond_angstrom": 2.519, "share_of_its_oxygens_on_Si": 0.58, "share_of_its_oxygens_on_Hf": 0.46}}, "Si_O_Si_bridges": 40, "oxygens_on_one_Si": 16, "O_O_bonds": 0}, "structure_from_the_learned_potentials": {"cell_angstrom": [10.5, 10.5, 30.0], "elements": "Si Si O O O Si O Si Si O O Si O O Si O O O O O O Si O O Si Si Si Si O O O Si O O O O Si O Si O O O O O Si O O O Si O O Si O Si O O Si O O O Si O Si O O O O O Si O Si O O O O Hf O Hf O Hf O O Hf O Hf Hf O O Hf O O O Hf O Hf O Hf O O O Hf O Hf O Hf Hf O Hf O O O O O O O O O O O O Hf O O O O Hf Hf O O Hf O O O Hf Hf Hf O Hf O O Hf O O O O O O Sr Mg Mg O O Sr Sr O O Sr Mg O O Mg O Sr Mg O Mg Sr O", "tags": "011011000100011110110110101111011001110111111100100100111010000011000100212111112222122221121212211111221112212111212121221212121222212221112211111111111111111111111111", "positions_angstrom": [[5.265, 9.789, 6.468], [7.604, 5.774, 9.578], [0.529, 0.542, 16.283], [4.364, 3.748, 6.873], [8.764, 5.301, 10.728], [10.462, 7.906, 10.996], [2.082, 4.79, 7.524], [4.171, 7.804, 8.482], [0.012, 1.104, 7.195], [3.146, 9.395, 12.214], [4.382, 6.175, 8.201], [0.307, 8.926, 6.204], [2.952, 1.602, 7.678], [9.556, 1.848, 11.294], [7.547, 10.418, 13.186], [6.443, 0.955, 12.564], [3.872, 2.133, 12.141], [5.263, 8.869, 7.846], [3.116, 6.755, 15.149], [9.059, 0.497, 13.442], [6.665, 4.502, 8.994], [3.87, 8.041, 11.686], [1.809, 2.934, 9.432], [0.81, 10.486, 6.307], [10.195, 1.5, 12.706], [8.231, 9.89, 6.441], [0.513, 9.735, 17.177], [6.921, 7.883, 11.82], [6.135, 4.396, 16.12], [1.146, 0.653, 12.549], [0.596, 0.721, 8.693], [5.409, 2.252, 12.478], [7.475, 7.133, 13.102], [3.448, 6.298, 5.832], [4.139, 8.991, 5.542], [7.611, 9.4, 11.831], [1.962, 10.24, 11.502], [6.234, 2.997, 11.194], [2.056, 1.378, 9.011], [0.566, 6.636, 10.162], [9.223, 8.388, 10.006], [1.771, 8.717, 17.044], [6.833, 6.952, 10.458], [2.997, 6.86, 18.578], [10.429, 5.171, 10.438], [5.497, 2.898, 13.975], [1.498, 8.148, 5.413], [10.365, 4.466, 9.0], [3.447, 5.856, 13.852], [6.758, 9.815, 5.782], [2.825, 8.132, 7.623], [5.484, 3.668, 9.874], [8.307, 6.558, 8.293], [2.994, 7.885, 6.016], [3.939, 7.996, 10.064], [2.639, 0.534, 10.234], [6.085, 4.32, 14.507], [8.932, 0.849, 6.832], [10.011, 7.408, 12.426], [9.318, 9.075, 5.514], [3.603, 5.219, 7.093], [0.397, 2.699, 7.085], [4.455, 2.186, 7.48], [5.073, 0.924, 6.643], [4.155, 4.377, 10.295], [0.743, 4.439, 11.588], [5.297, 2.321, 8.879], [10.45, 8.149, 7.622], [1.056, 3.74, 8.193], [5.381, 8.236, 12.228], [9.045, 8.014, 8.452], [8.076, 9.159, 7.874], [2.082, 5.671, 24.528], [7.197, 9.757, 14.585], [9.077, 5.671, 24.524], [8.985, 8.554, 19.175], [9.016, 7.138, 20.743], [3.83, 5.927, 20.283], [4.697, 4.971, 18.585], [7.308, 0.696, 20.424], [9.071, 2.862, 24.584], [2.076, 0.42, 24.534], [0.328, 1.712, 24.162], [0.332, 0.459, 22.578], [9.081, 3.393, 19.083], [9.084, 9.55, 23.064], [9.082, 0.422, 24.535], [0.328, 3.185, 22.775], [3.83, 6.961, 24.16], [9.051, 3.481, 17.043], [7.427, 7.306, 18.804], [5.579, 8.111, 24.587], [7.282, 6.043, 20.532], [5.575, 0.42, 24.52], [2.045, 8.492, 19.376], [7.337, 0.454, 22.578], [2.08, 4.298, 23.056], [9.034, 4.595, 20.898], [0.244, 7.401, 18.948], [2.26, 4.503, 20.678], [5.62, 3.283, 19.3], [5.583, 4.524, 20.946], [9.075, 4.296, 23.058], [7.315, 5.707, 22.578], [0.271, 6.021, 20.503], [3.863, 0.643, 20.418], [2.065, 3.663, 17.105], [5.572, 4.301, 23.06], [2.082, 2.863, 24.584], [3.778, 9.626, 19.033], [2.08, 8.113, 24.586], [2.003, 9.794, 20.965], [2.079, 1.745, 20.589], [7.286, 2.155, 18.782], [7.334, 8.431, 22.775], [9.032, 1.855, 20.629], [5.575, 5.669, 24.538], [9.132, 9.794, 20.848], [3.817, 0.452, 22.572], [0.25, 2.131, 18.874], [5.58, 9.542, 23.057], [5.572, 2.861, 24.584], [2.066, 7.082, 20.847], [3.83, 8.427, 22.767], [5.651, 9.845, 20.911], [3.824, 1.712, 24.154], [1.973, 3.21, 19.036], [3.826, 3.175, 22.759], [5.478, 7.082, 20.418], [7.329, 6.96, 24.162], [0.332, 8.431, 22.765], [0.334, 5.708, 22.573], [7.322, 3.181, 22.765], [0.296, 0.786, 20.485], [0.332, 6.965, 24.156], [2.081, 9.549, 23.058], [3.834, 5.704, 22.576], [6.385, 6.016, 17.476], [5.588, 1.819, 20.721], [5.066, 5.504, 13.936], [7.325, 1.714, 24.156], [9.084, 8.111, 24.587], [7.308, 4.746, 18.92], [10.035, 5.579, 14.601], [7.709, 6.534, 16.075], [2.602, 4.498, 13.626], [7.447, 9.951, 18.813], [7.772, 1.041, 10.18], [8.734, 5.701, 12.931], [5.668, 8.7, 19.167], [0.459, 9.979, 18.847], [0.978, 9.134, 10.886], [8.472, 1.075, 16.674], [9.29, 8.017, 14.77], [0.278, 4.698, 18.986], [9.54, 9.018, 17.029], [0.965, 5.754, 16.933], [0.664, 4.452, 13.535], [5.307, 7.685, 17.165], [7.578, 4.441, 13.921], [3.419, 7.659, 16.872], [3.271, 6.742, 12.443], [2.042, 2.136, 15.339], [8.545, 4.728, 15.647], [0.123, 2.616, 13.79], [2.786, 3.705, 11.522], [5.824, 7.829, 14.803], [3.881, 2.243, 18.897]]}, "structure_after_r2SCAN": {"cell_angstrom": [10.5, 10.5, 30.0], "elements": "Si Si O O O Si O Si Si O O Si O O Si O O O O O O Si O O Si Si Si Si O O O Si O O O O Si O Si O O O O O Si O O O Si O O Si O Si O O Si O O O Si O Si O O O O O Si O Si O O O O Hf O Hf O Hf O O Hf O Hf Hf O O Hf O O O Hf O Hf O Hf O O O Hf O Hf O Hf Hf O Hf O O O O O O O O O O O O Hf O O O O Hf Hf O O Hf O O O Hf Hf Hf O Hf O O Hf O O O O O O Sr Mg Mg O O Sr Sr O O Sr Mg O O Mg O Sr Mg O Mg Sr O", "tags": "011011000100011110110110101111011001110111111100100100111010000011000100212111112222122221121212211111221112212111212121221212121222212221112211111111111111111111111111", "positions_angstrom": [[5.265, 9.789, 6.468], [7.586, 5.78, 9.556], [0.499, 0.392, 15.978], [4.364, 3.748, 6.873], [8.749, 5.329, 10.694], [10.508, 7.906, 10.939], [2.082, 4.79, 7.524], [4.171, 7.804, 8.482], [0.012, 1.104, 7.195], [3.154, 9.397, 12.208], [4.382, 6.175, 8.201], [0.307, 8.926, 6.204], [2.952, 1.602, 7.678], [9.642, 1.92, 11.127], [7.532, 10.404, 13.06], [6.379, 0.883, 12.42], [3.849, 2.112, 12.027], [5.263, 8.869, 7.846], [3.298, 6.706, 15.011], [9.005, 0.57, 13.227], [6.665, 4.502, 8.994], [3.89, 8.056, 11.662], [1.812, 2.932, 9.426], [0.81, 10.486, 6.307], [10.207, 1.531, 12.564], [8.231, 9.89, 6.441], [0.537, 9.63, 16.937], [6.928, 7.879, 11.73], [6.081, 4.316, 15.958], [1.114, 0.612, 12.438], [0.596, 0.721, 8.693], [5.38, 2.204, 12.395], [7.53, 7.095, 12.957], [3.448, 6.298, 5.832], [4.139, 8.991, 5.542], [7.612, 9.388, 11.714], [1.988, 10.216, 11.44], [6.233, 3.003, 11.168], [2.056, 1.378, 9.011], [0.557, 6.642, 10.064], [9.241, 8.404, 9.991], [1.771, 8.6, 16.741], [6.783, 6.972, 10.362], [3.021, 6.749, 18.321], [10.415, 5.201, 10.414], [5.501, 2.804, 13.892], [1.498, 8.148, 5.413], [10.365, 4.466, 9.0], [3.546, 5.808, 13.709], [6.758, 9.815, 5.782], [2.825, 8.132, 7.623], [5.481, 3.674, 9.862], [8.307, 6.558, 8.293], [2.994, 7.885, 6.016], [3.938, 8.048, 10.041], [2.683, 0.507, 10.182], [6.117, 4.241, 14.36], [8.932, 0.849, 6.832], [10.089, 7.403, 12.368], [9.318, 9.075, 5.514], [3.603, 5.219, 7.093], [0.397, 2.699, 7.085], [4.455, 2.186, 7.48], [5.073, 0.924, 6.643], [4.146, 4.388, 10.238], [0.734, 4.488, 11.558], [5.297, 2.321, 8.879], [10.45, 8.149, 7.622], [1.056, 3.74, 8.193], [5.404, 8.249, 12.183], [9.045, 8.014, 8.452], [8.076, 9.159, 7.874], [2.146, 5.545, 24.261], [7.235, 9.737, 14.463], [9.142, 5.545, 24.258], [9.029, 8.432, 18.959], [9.083, 7.024, 20.518], [3.879, 5.818, 20.052], [4.714, 4.849, 18.342], [7.345, 0.585, 20.18], [9.135, 2.735, 24.317], [2.14, 0.294, 24.267], [0.393, 1.586, 23.895], [0.397, 0.333, 22.312], [9.136, 3.264, 18.84], [9.148, 9.424, 22.798], [9.146, 0.296, 24.269], [0.392, 3.059, 22.509], [3.894, 6.834, 23.894], [9.042, 3.286, 16.816], [7.512, 7.175, 18.563], [5.643, 7.984, 24.321], [7.357, 5.912, 20.291], [5.639, 0.294, 24.254], [2.081, 8.383, 19.155], [7.401, 0.327, 22.311], [2.144, 4.172, 22.79], [9.095, 4.484, 20.623], [0.3, 7.302, 18.711], [2.31, 4.397, 20.411], [5.655, 3.152, 19.054], [5.64, 4.408, 20.683], [9.139, 4.17, 22.792], [7.38, 5.581, 22.311], [0.327, 5.901, 20.255], [3.905, 0.519, 20.154], [2.119, 3.558, 16.85], [5.637, 4.174, 22.794], [2.146, 2.736, 24.318], [3.809, 9.502, 18.729], [2.144, 7.987, 24.32], [2.08, 9.7, 20.7], [2.138, 1.65, 20.338], [7.308, 2.026, 18.547], [7.398, 8.305, 22.509], [9.081, 1.747, 20.36], [5.639, 5.542, 24.272], [9.203, 9.691, 20.585], [3.882, 0.325, 22.306], [0.315, 2.018, 18.617], [5.644, 9.416, 22.79], [5.636, 2.735, 24.318], [2.125, 6.982, 20.614], [3.895, 8.301, 22.501], [5.694, 9.727, 20.627], [3.889, 1.585, 23.887], [2.027, 3.097, 18.79], [3.891, 3.049, 22.493], [5.542, 6.948, 20.114], [7.393, 6.834, 23.896], [0.397, 8.305, 22.499], [0.398, 5.582, 22.306], [7.386, 3.055, 22.499], [0.355, 0.686, 20.237], [0.396, 6.838, 23.889], [2.145, 9.422, 22.792], [3.898, 5.578, 22.31], [6.364, 5.912, 17.32], [5.618, 1.706, 20.481], [5.152, 5.418, 13.684], [7.389, 1.588, 23.89], [9.149, 7.984, 24.321], [7.348, 4.62, 18.665], [10.059, 5.545, 14.508], [7.667, 6.411, 15.856], [2.665, 4.476, 13.486], [7.504, 9.839, 18.561], [7.788, 1.08, 10.16], [8.756, 5.635, 12.871], [5.726, 8.6, 18.917], [0.561, 9.895, 18.583], [1.061, 9.095, 10.77], [8.422, 0.903, 16.518], [9.323, 7.931, 14.68], [0.331, 4.588, 18.717], [9.556, 8.92, 16.853], [1.146, 5.725, 16.759], [0.725, 4.438, 13.5], [5.376, 7.648, 17.007], [7.614, 4.328, 13.781], [3.501, 7.692, 16.716], [3.298, 6.726, 12.335], [2.069, 1.984, 15.178], [8.59, 4.621, 15.526], [0.173, 2.611, 13.651], [2.781, 3.731, 11.485], [5.911, 7.743, 14.709], [3.928, 2.098, 18.626]]}, "run_times": ["melt and quench of 2 cells with the learned potential PET-MAD, 64 runs (168 atoms): 3,238 to 5,884 s each on 4 vCPUs (AMD EPYC, Intel Xeon).", "r²SCAN relaxation, 128 runs (168 atoms): 125 to 979 s each on 16 vCPUs (AMD EPYC, Intel Xeon).", "HSE06 single point, 4 runs (168 atoms): 448 to 914 s each on 16 vCPUs (AMD EPYC, Intel Xeon)."]}